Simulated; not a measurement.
{"material": "amorphous SiO₂/largely crystalline HfO₂ with an oxide layer of 75% B and 25% Hg", "family": "dipole layers between amorphous silica and largely crystalline hafnia", "design": {"dopant": "Hg", "codopant": "B", "share": 75}, "added_cations_1e14_per_cm2": {"B": 5.44, "Hg": 1.81}, "method": "Learned potentials made this structure. NEP89 quenched the two films, and PET-MAD relaxed them, and then, with every mass set to 25 u, melted the middle of the stack at 5000 K, held it at 3200 K for 4.5 ps, cooled it to 1400 K in 9 ps and then to 100 K, and relaxed it. r²SCAN at 500 eV (PAW, Γ point, dipole correction) then relaxed it for up to 12 steps, towards 0.12 eV/Å. Atoms tagged 0 stayed where the potentials put them, and those tagged 2 moved as one body. The undoped stacks' and crystalline oxides' values were calculated beforehand in the DFT code, with the same PAW files. A threshold shift is the vacuum step of a blank, which is the same stack with a layer of HfO₂, less this stack's.", "check_against_measurements": "This method missed its check: for six elements, differences between mean shifts were 0.32 V off, where 0.25 was allowed and predicting no change gives 0.44. That supports a large change's direction, and not its size. The other quantities are unchecked. No measured shift was compared for B. No measured shift was compared for Hg.", "limits": "There is no silicon channel, gate metal or fixed charge, and the layer was put at the interface by hand. The potentials have no explicit long-range electrostatics. PET-MAD's energies favour large dipoles more than r²SCAN's do, so it probably exaggerates differences between layers. The slab's free faces can set its gap. The melt's height is fixed by an assumed volume for each oxide, which the added thickness mostly repeats.", "note": "This is one small glass. Its step scatters from glass to glass by 0.6 to 1.2 V, depending on the layer, so only the mean of many is a prediction. A state's shares are as the DFT code divides it among the atoms, and another division would give other shares.", "zero_of_the_shifts": "The blank only adds HfO₂ to HfO₂, which should shift nothing, yet its vacuum step lies 0.26 ± 0.05 V from that of the stack with no layer, for an unknown cause. So the zero of these shifts is unsure by about that much, and those from the blank were mostly more negative than the measured ones.", "threshold_shift_of_all_cells_V": {"mean": -0.563, "standard_error": 0.1, "cells": 96, "mean_from_the_stack_with_no_layer": -0.303}, "r2SCAN": {"vacuum_step_hafnia_less_silica_eV": -1.15, "slab_gap_eV": 1.932, "highest_filled_state_shares": {"O": 0.94, "Si": 0.0, "Hf": 0.06, "B": 0.0, "Hg": 0.0}, "lowest_empty_state_shares": {"O": 0.42, "Si": 0.01, "Hf": 0.03, "B": 0.0, "Hg": 0.53}, "threshold_shift_V": 0.603, "largest_force_left_eV_per_angstrom": 0.798, "dopants": {"B": {"effective_coordination_number": 2.97, "oxygen_bond_angstrom": 1.371, "share_of_its_oxygens_on_Si": 0.0, "share_of_its_oxygens_on_Hf": 0.64}, "Hg": {"effective_coordination_number": 2.62, "oxygen_bond_angstrom": 2.084, "share_of_its_oxygens_on_Si": 0.33, "share_of_its_oxygens_on_Hf": 0.67}}, "Si_O_Si_bridges": 46, "oxygens_on_one_Si": 4, "O_O_bonds": 0}, "structure_from_the_learned_potentials": {"cell_angstrom": [10.5, 10.5, 29.0], "elements": "O O Si Si O O O O O Si O O O Si Si Si O O Si O Si O O Si O Si O Si O O O O O O O Si Si O Si O Si Si Si O O O Si Si O Si O O O O Si O O Si O O O O O O Si O O O O O Si O Hf O O O O Hf Hf Hf O O O O O Hf O Hf O Hf O O O O Hf Hf O O Hf O O O Hf Hf Hf O O O O Hf O O Hf O O Hf Hf O O O O O O O O Hf O Hf O O O O Hf O O O Hf Hf O Hf O O Hf O O O O O O B B O O B Hg Hg O B O B B O O", "tags": "0101110001010011111010110011101101100000001000010100000110111011010100112212122211112121211122221212111212221122211211221221111211121221222112121111111111111111111", "positions_angstrom": [[4.548, 9.423, 6.384], [9.831, 3.552, 9.412], [1.286, 8.733, 8.993], [0.597, 2.631, 9.849], [3.199, 1.748, 13.717], [3.468, 1.674, 11.039], [8.358, 1.677, 8.554], [8.595, 7.397, 7.847], [8.01, 4.345, 7.659], [4.144, 6.473, 10.401], [7.079, 8.586, 5.894], [0.233, 1.564, 10.991], [4.397, 6.359, 8.771], [4.321, 5.8, 7.274], [5.169, 9.415, 11.154], [3.205, 0.79, 12.437], [8.844, 8.747, 9.932], [8.374, 4.894, 12.495], [9.116, 6.051, 11.674], [0.946, 1.65, 8.536], [9.361, 7.377, 9.233], [2.76, 8.645, 8.305], [4.55, 10.181, 9.818], [4.029, 2.7, 14.753], [8.089, 6.135, 5.668], [7.242, 4.876, 6.314], [6.812, 9.446, 11.461], [4.372, 1.317, 9.732], [4.38, 10.142, 12.391], [6.336, 0.711, 5.412], [4.735, 7.89, 10.891], [2.531, 6.306, 10.55], [6.229, 2.314, 7.451], [4.203, 6.407, 14.045], [2.489, 4.811, 12.687], [0.662, 1.818, 6.925], [0.393, 9.435, 6.318], [3.767, 2.085, 8.386], [6.037, 2.273, 5.854], [2.039, 2.406, 6.349], [8.977, 3.139, 8.123], [6.831, 1.205, 8.452], [0.495, 0.036, 11.472], [0.237, 0.528, 6.019], [6.647, 10.227, 7.831], [4.456, 2.57, 5.713], [3.451, 2.866, 6.968], [8.395, 8.96, 11.476], [1.895, 8.942, 5.876], [1.667, 5.162, 11.338], [9.952, 2.892, 6.84], [6.951, 3.549, 5.342], [3.434, 4.455, 7.25], [9.718, 8.455, 5.725], [8.378, 7.651, 6.26], [5.994, 1.62, 9.793], [1.582, 3.798, 10.417], [3.227, 8.516, 6.731], [9.545, 10.009, 12.018], [0.24, 5.793, 11.779], [1.714, 0.126, 12.531], [3.613, 6.975, 6.404], [5.265, 1.762, 15.24], [4.734, 5.418, 11.521], [6.135, 9.835, 6.333], [8.806, 6.12, 10.079], [0.512, 7.299, 9.169], [8.653, 7.538, 12.239], [0.296, 9.447, 7.931], [5.799, 5.492, 6.708], [4.059, 5.171, 13.033], [1.192, 9.585, 10.34], [1.502, 0.151, 22.128], [5.337, 8.905, 21.649], [7.626, 8.513, 15.251], [0.134, 0.155, 23.601], [1.142, 7.117, 20.07], [9.34, 1.9, 23.228], [1.502, 7.151, 22.127], [9.34, 8.899, 23.231], [5.284, 9.066, 15.277], [1.529, 1.964, 17.93], [1.037, 8.877, 17.93], [6.053, 7.099, 16.349], [5.382, 7.154, 23.607], [7.719, 7.032, 18.327], [8.194, 0.15, 23.657], [4.948, 5.53, 19.427], [2.614, 1.901, 21.845], [10.49, 5.479, 19.511], [4.007, 3.563, 19.355], [8.805, 1.936, 18.081], [0.135, 7.154, 23.602], [8.194, 3.651, 23.655], [4.087, 8.9, 23.232], [6.751, 7.151, 22.133], [6.563, 3.436, 20.024], [0.087, 5.407, 21.644], [5.057, 0.163, 16.464], [7.862, 1.901, 21.845], [6.49, 5.288, 18.225], [9.347, 3.684, 19.855], [7.889, 3.717, 18.515], [1.502, 3.651, 22.128], [4.865, 8.968, 19.622], [8.194, 7.15, 23.658], [5.383, 0.153, 23.606], [7.863, 5.402, 21.844], [6.0, 1.579, 17.879], [5.057, 1.805, 19.618], [7.865, 8.9, 21.845], [5.383, 3.653, 23.607], [4.086, 5.4, 23.233], [3.084, 0.58, 16.707], [1.351, 3.713, 19.878], [4.087, 1.9, 23.234], [7.693, 0.169, 18.332], [3.886, 5.412, 17.592], [0.088, 8.905, 21.645], [5.336, 5.406, 21.65], [6.476, 7.252, 19.926], [0.134, 3.652, 23.6], [2.942, 3.652, 23.655], [8.596, 8.858, 18.002], [3.173, 3.245, 16.025], [10.492, 1.811, 19.509], [3.912, 0.207, 19.562], [6.752, 0.15, 22.134], [6.519, 0.19, 20.063], [7.415, 0.191, 16.176], [3.959, 7.235, 19.552], [2.942, 0.151, 23.656], [3.885, 6.708, 16.017], [0.087, 1.906, 21.643], [2.616, 8.901, 21.841], [1.136, 0.176, 20.082], [9.338, 5.401, 23.23], [6.751, 3.651, 22.133], [5.336, 1.906, 21.649], [2.59, 3.791, 17.935], [1.109, 8.999, 15.599], [2.941, 7.151, 23.655], [10.389, 8.878, 19.519], [2.614, 5.401, 21.843], [1.14, 5.212, 17.735], [8.945, 5.418, 18.028], [0.704, 0.761, 16.14], [1.956, 6.056, 15.668], [10.431, 4.687, 15.875], [8.181, 9.744, 15.532], [1.759, 8.707, 16.799], [3.062, 8.304, 16.803], [5.862, 9.385, 17.943], [6.311, 8.22, 15.615], [7.39, 2.956, 15.54], [9.375, 4.718, 14.224], [9.186, 7.144, 19.749], [0.254, 10.07, 15.619], [4.672, 3.886, 13.823], [1.825, 1.057, 16.891], [0.99, 5.402, 16.304], [9.475, 9.988, 15.157], [9.237, 0.132, 19.695]]}, "structure_after_r2SCAN": {"cell_angstrom": [10.5, 10.5, 29.0], "elements": "O O Si Si O O O O O Si O O O Si Si Si O O Si O Si O O Si O Si O Si O O O O O O O Si Si O Si O Si Si Si O O O Si Si O Si O O O O Si O O Si O O O O O O Si O O O O O Si O Hf O O O O Hf Hf Hf O O O O O Hf O Hf O Hf O O O O Hf Hf O O Hf O O O Hf Hf Hf O O O O Hf O O Hf O O Hf Hf O O O O O O O O Hf O Hf O O O O Hf O O O Hf Hf O Hf O O Hf O O O O O O B B O O B Hg Hg O B O B B O O", "tags": "0101110001010011111010110011101101100000001000010100000110111011010100112212122211112121211122221212111212221122211211221221111211121221222112121111111111111111111", "positions_angstrom": [[4.548, 9.423, 6.384], [9.836, 3.544, 9.418], [1.286, 8.733, 8.993], [0.635, 2.66, 9.825], [3.423, 1.538, 13.682], [3.451, 1.538, 11.0], [8.358, 1.677, 8.554], [8.595, 7.397, 7.847], [8.01, 4.345, 7.659], [4.245, 6.429, 10.369], [7.079, 8.586, 5.894], [0.342, 1.615, 11.011], [4.397, 6.359, 8.771], [4.321, 5.8, 7.274], [5.251, 9.342, 11.1], [3.238, 0.632, 12.377], [8.863, 8.746, 9.914], [8.617, 5.028, 12.736], [9.276, 6.114, 11.75], [0.946, 1.65, 8.536], [9.364, 7.36, 9.237], [2.76, 8.645, 8.305], [4.612, 10.11, 9.778], [4.542, 2.42, 14.416], [8.089, 6.135, 5.668], [7.242, 4.876, 6.314], [6.873, 9.459, 11.455], [4.382, 1.25, 9.69], [4.384, 9.973, 12.333], [6.336, 0.711, 5.412], [4.922, 7.79, 10.888], [2.644, 6.353, 10.641], [6.229, 2.314, 7.451], [4.692, 6.022, 13.809], [2.724, 4.636, 12.588], [0.662, 1.818, 6.925], [0.393, 9.435, 6.318], [3.767, 2.085, 8.386], [6.037, 2.273, 5.854], [2.039, 2.406, 6.349], [8.977, 3.139, 8.123], [6.831, 1.205, 8.452], [0.527, 0.07, 11.454], [0.237, 0.528, 6.019], [6.647, 10.227, 7.831], [4.456, 2.57, 5.713], [3.451, 2.866, 6.968], [8.452, 8.99, 11.452], [1.895, 8.942, 5.876], [1.811, 5.136, 11.33], [9.952, 2.892, 6.84], [6.951, 3.549, 5.342], [3.434, 4.455, 7.25], [9.718, 8.455, 5.725], [8.378, 7.651, 6.26], [5.986, 1.604, 9.792], [1.641, 3.84, 10.332], [3.227, 8.516, 6.731], [9.55, 10.1, 11.968], [0.401, 5.789, 11.827], [1.71, 0.086, 12.568], [3.613, 6.975, 6.404], [5.78, 1.351, 14.73], [4.899, 5.217, 11.257], [6.135, 9.835, 6.333], [8.884, 6.12, 10.169], [0.512, 7.299, 9.169], [8.805, 7.612, 12.254], [0.296, 9.447, 7.931], [5.799, 5.492, 6.708], [4.35, 4.861, 12.764], [1.211, 9.604, 10.335], [2.358, -0.078, 21.764], [6.193, 8.676, 21.285], [8.451, 7.947, 15.196], [0.99, -0.074, 23.237], [1.952, 6.946, 19.658], [10.195, 1.672, 22.864], [2.357, 6.922, 21.763], [10.195, 8.67, 22.867], [6.198, 8.806, 14.81], [2.192, 1.794, 17.462], [1.912, 8.654, 17.531], [6.587, 6.726, 15.916], [6.238, 6.925, 23.243], [8.532, 6.918, 17.991], [9.05, -0.078, 23.292], [5.766, 5.269, 19.119], [3.47, 1.672, 21.48], [11.291, 5.351, 19.178], [4.873, 3.268, 18.991], [9.03, 2.065, 17.032], [0.99, 6.925, 23.237], [9.05, 3.422, 23.291], [4.942, 8.67, 22.868], [7.606, 6.922, 21.769], [7.406, 3.186, 19.616], [0.943, 5.178, 21.28], [5.54, -0.394, 16.151], [8.718, 1.672, 21.48], [7.295, 5.14, 17.861], [10.233, 3.391, 19.34], [8.689, 3.658, 18.164], [2.358, 3.422, 21.763], [5.713, 8.657, 19.298], [9.049, 6.921, 23.294], [6.238, -0.076, 23.241], [8.719, 5.173, 21.48], [6.534, 1.046, 17.376], [5.881, 1.482, 19.246], [8.72, 8.671, 21.481], [6.238, 3.424, 23.243], [4.942, 5.171, 22.869], [3.688, 0.357, 16.335], [2.254, 3.452, 19.549], [4.943, 1.671, 22.87], [8.434, -0.049, 17.841], [4.606, 5.183, 17.33], [0.943, 8.676, 21.28], [6.192, 5.177, 21.286], [7.302, 7.032, 19.582], [0.99, 3.423, 23.235], [3.797, 3.423, 23.291], [9.47, 8.716, 17.732], [3.985, 3.094, 15.759], [11.524, 1.668, 19.215], [4.737, -0.107, 19.195], [7.607, -0.079, 21.769], [7.396, -0.025, 19.639], [8.394, -0.228, 15.719], [4.77, 6.962, 19.272], [3.798, -0.078, 23.292], [4.53, 6.407, 15.736], [0.943, 1.677, 21.278], [3.471, 8.672, 21.477], [1.962, -0.08, 19.702], [10.194, 5.172, 22.865], [7.606, 3.422, 21.769], [6.191, 1.677, 21.285], [3.39, 3.547, 17.668], [2.146, 8.817, 15.198], [3.797, 6.922, 23.29], [11.257, 8.728, 19.118], [3.47, 5.172, 21.478], [1.87, 4.89, 17.451], [9.762, 5.333, 17.628], [1.317, 0.425, 15.779], [2.521, 6.029, 15.521], [11.304, 4.272, 15.504], [9.087, 9.188, 15.234], [2.692, 8.57, 16.441], [4.064, 8.259, 16.511], [6.721, 8.966, 17.553], [7.049, 7.826, 15.267], [7.638, 2.067, 15.408], [9.951, 4.706, 14.18], [9.993, 6.979, 19.406], [1.102, 9.682, 15.23], [5.051, 3.508, 13.336], [2.432, 0.828, 16.479], [1.685, 5.143, 16.055], [10.383, 9.263, 14.818], [10.109, 0.308, 18.887]]}, "run_times": ["melt and quench of 2 cells with the learned potential PET-MAD, 64 runs (163 atoms): 2,008 to 6,392 s each on 4 vCPUs (AMD EPYC, Intel Xeon).", "r²SCAN relaxation, 120 runs (163 atoms): 135 to 1,587 s each on 16 vCPUs (AMD EPYC, Intel Xeon).", "HSE06 single point, 3 runs (163 atoms): 745 to 1,022 s each on 16 vCPUs (Intel Xeon)."]}